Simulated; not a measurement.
{"series": "Loss of NMe2 from M(NMe2)(OMe)3 as a radical, in the gas", "what_changes": "the central atom, M", "about": "These values are gathered from the members' own records, and the series may have further members that aren't given here. A pair of members is compared in the methods that have both. The methods disagree on it if two put it in opposite orders, each by more than any stated margin, and it's otherwise too close to tell if one is within that margin. Signs are counted likewise. A percentage is null where the mean size is within the margin. Agreement between methods doesn't show that they're right.", "quantities": [{"quantity": "the reaction's enthalpy at 298 K, in kJ/mol", "methods_and_checks": [{"for": ["Ti(NMe2)(OMe)3", "Zr(NMe2)(OMe)3", "Hf(NMe2)(OMe)3"], "about": "Single points, in Gaussian bases, on PBE0-D3(BJ) structures, with shared vibrational and spin–orbit terms. CCSD(T) is in a triple-zeta basis, with MP2's correction to quadruple zeta. A member may never have been made. The check that follows covers only the members that are marked as within it. On 30 measured transition metals' bond enthalpies (nearly all to F, Cl or methyl, and none of them to Zr or Hf), ωB97M-V is off by a mean of 18 kJ/mol (4.8%), and passes the marks that were set beforehand."}, {"for": ["Si(NMe2)(OMe)3"], "about": "Single points, in Gaussian bases, on PBE0-D3(BJ) structures, with shared vibrational and spin–orbit terms. CCSD(T) is in a triple-zeta basis, with MP2's correction to quadruple zeta. A member may never have been made. The check that follows covers only the members that are marked as within it. On 36 measured main-group bond enthalpies (nearly all to H, halogens or alkyls, and none of them to Ga or In), ωB97M-V is off by a mean of 10 kJ/mol (3.1%), and passes the marks that were set beforehand."}], "members": [{"member": "Ti(NMe2)(OMe)3", "note": "ωB97M-V's reaction energy is 27 kJ/mol below CCSD(T)'s 314 (both electronic), so the main value is unsure.", "ωB97M-V": 276.3, "PBE0-D3(BJ)": 280.1, "r²SCAN-D4": 294.3, "ωB97M(2)": 297.3, "CCSD(T)": 303.4}, {"member": "Zr(NMe2)(OMe)3", "ωB97M-V": 351.2, "PBE0-D3(BJ)": 338.9, "r²SCAN-D4": 328.5, "ωB97M(2)": 354.2, "CCSD(T)": 356.7}, {"member": "Hf(NMe2)(OMe)3", "ωB97M-V": 372.9, "PBE0-D3(BJ)": 356.1, "r²SCAN-D4": 346.4, "ωB97M(2)": 376.1, "CCSD(T)": 378.0}, {"member": "Si(NMe2)(OMe)3", "ωB97M-V": 435.6, "PBE0-D3(BJ)": 405.9, "r²SCAN-D4": 390.0, "ωB97M(2)": 434.1, "CCSD(T)": 433.5}], "agreement": {"margin": 4.0, "all methods": {"on_each_member's_sign": {"agree": 4, "disagree": 0}, "on_each_pair's_order": {"agree": 6, "disagree": 0}}, "PBE0-D3(BJ) against ωB97M-V": {"on_each_member's_sign": {"agree": 4, "disagree": 0}, "on_each_pair's_order": {"agree": 6, "disagree": 0}, "mean_difference": -13.8, "mean_absolute_difference_as_percent_of_the_mean_size": 4.4, "mean_absolute_difference_in_changes_between_members_as_percent_of_their_mean_size": 21.0}, "r²SCAN-D4 against ωB97M-V": {"on_each_member's_sign": {"agree": 4, "disagree": 0}, "on_each_pair's_order": {"agree": 6, "disagree": 0}, "mean_difference": -19.2, "mean_absolute_difference_as_percent_of_the_mean_size": 7.9, "mean_absolute_difference_in_changes_between_members_as_percent_of_their_mean_size": 39.0}, "ωB97M(2) against ωB97M-V": {"on_each_member's_sign": {"agree": 4, "disagree": 0}, "on_each_pair's_order": {"agree": 6, "disagree": 0}, "mean_difference": 6.43, "mean_absolute_difference_as_percent_of_the_mean_size": 2.0, "mean_absolute_difference_in_changes_between_members_as_percent_of_their_mean_size": 13.6}, "CCSD(T) against ωB97M-V": {"on_each_member's_sign": {"agree": 4, "disagree": 0}, "on_each_pair's_order": {"agree": 6, "disagree": 0}, "mean_difference": 8.9, "mean_absolute_difference_as_percent_of_the_mean_size": 2.8, "mean_absolute_difference_in_changes_between_members_as_percent_of_their_mean_size": 17.6}}}, {"quantity": "the length of the bond that breaks, in Å", "methods_and_checks": ["Relaxed in PBE0-D3(BJ), in the DFT code. On 33 measured gas-phase bond lengths, PBE0-D3(BJ) is off by a mean of 0.009 Å (0.5%), and passes the marks that were set beforehand."], "members": [{"member": "Ti(NMe2)(OMe)3", "PBE0-D3(BJ)": 1.885}, {"member": "Zr(NMe2)(OMe)3", "PBE0-D3(BJ)": 2.045}, {"member": "Hf(NMe2)(OMe)3", "PBE0-D3(BJ)": 2.033}, {"member": "Si(NMe2)(OMe)3", "PBE0-D3(BJ)": 1.698}]}]}